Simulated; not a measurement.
{"material": "amorphous Si₉₂P₈ oxide", "family": "silicate glasses and oxynitrides", "design": {"base": "Si", "second": "P", "second_percent": 8, "third": null, "third_percent": 0, "fourth": null, "fourth_percent": 0, "nitrogen": 0}, "nominal_atomic_percent": {"O": 67.11, "P": 2.63, "Si": 30.26}, "method": "One cell of this glass, which learned potentials quenched from the melt and DFT then relaxed. One cell's values scatter about the glass's. Springs kept the hot anions from pairing. So fast a quench leaves more disorder than a real glass has, and the composition may really crystallise or unmix. VASP then calculated the cells in r²SCAN+rVV10 at one k-point, without spin. A cell counts as relaxed if no force is over 0.15 eV/Å. A learned potential proposes how the ions follow a strain or a field, and directions in which it slides are pinned. That can leave one cell's modulus a fifth too high. The moduli are Voigt's averages, an upper bound. Neighbours are counted within 1.32 times the cation's usual distance to its three nearest anions, and their means are over the cations. The mean bond length averages each kind of bond's median. The formation energy is from the elements' crystals and molecules, whose runs had their own cutoff and k-meshes, with no correction. The electrons' responses are plain r²SCAN's. The spectrum is of independent electrons on a finer mesh, with the empty bands raised by HSE06's shift. Tauc's line is fitted where α is 30,000 to 200,000 per cm, and no gap is given where it ends well below the cells' lowest transitions. The index is at 633 nm, from ε∞ in a finite field, with that spectrum's dispersion.", "check_against_measurements": {"summary": "Against measurements on dense films and bulk glasses of oxides and oxynitrides, this method's mean error, and its root-mean-square error in a change, were: density 1% low and 5% (45 cases); Young's modulus 18% low and 21% (29 cases); index 1% high and 3% (34 cases); dielectric constant κ 3% low and 37% (76 cases); Tauc gap 13% low and 23% (31 cases, and 1 with no value). Over amorphous materials of all sorts, they were 1% high and 2% for 50 bond lengths, and 1% high and 13% for 53 coordination numbers. No formation energy or thermal conductivity was compared.", "properties": {"density": {"bar": "met", "least_change_taken_as_resolved": "12%"}, "Young's modulus": {"bar": "missed, with an error in a change of 21% (23% among films), against a bar of 11% and 64% for predicting no change", "least_change_taken_as_resolved": "26%"}, "refractive index": {"bar": "missed, with an error in a change of 4.1% among films, against a bar of 3.5% and 19% for predicting no change", "least_change_taken_as_resolved": "7%"}, "dielectric constant κ": {"bar": "missed, with an error in a change of 37% (45% among films), against a bar of 15% and 90% for predicting no change", "least_change_taken_as_resolved": "45%"}, "Tauc gap": {"bar": "missed, with an error in a change of 23%, against a bar of 9% and 39% for predicting no change", "least_change_taken_as_resolved": "26%"}, "mean bond length": {"bar": "missed, with an error in a change of 2.7% among films, against a bar of 2% and 22% for predicting no change", "least_change_taken_as_resolved": "4%"}, "mean coordination number": {"bar": "missed, with an error in a change of 13% (15% among films), against a bar of 10% and 69% for predicting no change", "least_change_taken_as_resolved": "17%"}}}, "atoms_in_the_cell": {"O": 67, "P": 2, "Si": 31}, "density_g_per_cm3": 2.169, "youngs_modulus_gpa": 69.095, "mean_coordination": 4.0, "mean_bond_length_angstrom": 1.612, "formation_energy_ev_per_atom": -2.932, "static_dielectric_constant": 3.796, "refractive_index": 1.454, "tauc_gap_ev": 8.077, "bulk_modulus_gpa": 41.412, "shear_modulus_gpa": 28.273, "electronic_dielectric_constant": 2.092, "hse06_gap_between_levels_at_gamma_ev": 4.772, "failures": [], "structure_from_the_learned_potential": {"cubic_cell_side_angstrom": 11.536, "positions_angstrom": {"O": [[7.45, 6.762, 9.881], [5.483, 5.546, 6.694], [0.425, 6.08, 8.506], [3.017, 7.744, 10.452], [9.821, 4.824, 0.472], [11.428, 6.587, 10.851], [9.565, 7.538, 5.874], [4.208, 2.688, 7.599], [6.373, 3.069, 6.471], [0.843, 5.291, 1.388], [7.528, 10.631, 3.128], [0.686, 8.412, 9.361], [9.573, 1.362, 3.467], [8.036, 5.0, 6.631], [2.116, 1.508, 6.651], [9.102, 2.808, 5.524], [3.616, 10.257, 6.402], [6.562, 4.492, 8.792], [6.312, 1.622, 1.34], [7.772, 9.518, 5.57], [7.945, 3.672, 1.984], [9.577, 3.603, 8.043], [4.86, 5.936, 4.175], [0.938, 9.48, 3.765], [4.728, 1.07, 5.647], [4.171, 3.517, 5.005], [0.146, 3.695, 9.553], [8.086, 2.074, 11.153], [6.94, 11.375, 11.163], [0.621, 0.166, 10.747], [10.614, 1.269, 0.997], [9.641, 10.93, 10.913], [11.258, 1.861, 7.406], [0.22, 6.982, 4.635], [0.453, 11.41, 5.527], [10.487, 7.091, 1.654], [10.01, 10.585, 2.294], [7.72, 7.913, 7.59], [4.802, 7.928, 6.083], [2.868, 4.705, 3.034], [8.787, 8.381, 3.129], [2.004, 3.876, 7.872], [5.574, 1.843, 10.466], [9.905, 7.51, 9.07], [3.314, 6.045, 0.849], [8.003, 6.262, 1.651], [7.027, 7.071, 5.144], [10.538, 5.023, 5.986], [2.39, 8.091, 5.358], [2.892, 8.295, 7.924], [7.82, 0.454, 5.344], [7.096, 4.713, 11.325], [2.362, 5.225, 10.085], [4.947, 5.929, 10.307], [8.134, 9.396, 0.838], [7.048, 2.259, 3.832], [5.491, 10.508, 4.602], [0.851, 11.186, 8.114], [9.503, 5.938, 3.788], [0.538, 0.452, 3.017], [5.333, 3.783, 2.623], [2.848, 11.305, 4.189], [2.563, 10.26, 9.763], [8.012, 9.328, 9.768], [2.374, 1.475, 9.232], [10.252, 1.63, 9.81], [2.03, 7.235, 2.818]], "P": [[11.341, 7.157, 9.436], [6.737, 1.465, 11.289]], "Si": [[8.226, 4.813, 0.915], [4.334, 4.458, 3.7], [9.137, 6.93, 2.566], [0.726, 0.696, 6.878], [7.108, 10.683, 4.687], [11.019, 5.87, 0.753], [4.87, 2.579, 6.126], [8.026, 8.01, 6.005], [3.449, 6.214, 10.795], [8.618, 9.779, 2.325], [2.682, 2.382, 7.904], [3.423, 8.654, 6.442], [6.481, 5.464, 10.062], [1.626, 0.037, 9.503], [8.153, 10.329, 11.043], [5.518, 6.614, 5.484], [10.357, 6.365, 5.097], [4.145, 11.198, 5.178], [1.278, 4.704, 9.028], [1.382, 7.963, 4.115], [6.605, 4.501, 7.196], [8.406, 1.737, 4.536], [10.618, 0.662, 11.032], [2.356, 8.72, 9.372], [2.253, 5.823, 2.047], [6.628, 2.816, 2.38], [10.695, 2.672, 8.716], [8.231, 7.905, 9.094], [9.338, 4.05, 6.506], [10.55, 0.572, 2.455], [1.232, 11.044, 4.125]]}}, "structure_relaxed_by_dft": {"cubic_cell_side_angstrom": 11.534, "positions_angstrom": {"O": [[7.473, 6.724, 9.907], [5.483, 5.549, 6.715], [0.422, 6.084, 8.493], [3.023, 7.731, 10.425], [9.81, 4.803, 0.476], [11.415, 6.548, 10.837], [9.561, 7.535, 5.871], [4.217, 2.689, 7.619], [6.378, 3.078, 6.465], [0.84, 5.273, 1.384], [7.544, 10.63, 3.147], [0.666, 8.402, 9.39], [9.578, 1.365, 3.466], [8.038, 5.018, 6.615], [2.129, 1.498, 6.655], [9.084, 2.833, 5.495], [3.616, 10.268, 6.411], [6.594, 4.483, 8.791], [6.284, 1.659, 1.304], [7.771, 9.513, 5.593], [7.935, 3.676, 2.026], [9.557, 3.6, 8.023], [4.837, 5.945, 4.202], [0.937, 9.486, 3.74], [4.723, 1.08, 5.655], [4.16, 3.525, 5.027], [0.137, 3.696, 9.528], [8.173, 2.021, 11.239], [6.935, 11.386, 11.151], [0.588, 0.176, 10.747], [10.611, 1.288, 0.994], [9.623, 10.931, 10.905], [11.259, 1.879, 7.372], [0.23, 6.999, 4.642], [0.464, 11.405, 5.519], [10.482, 7.083, 1.637], [10.016, 10.592, 2.285], [7.71, 7.885, 7.604], [4.801, 7.931, 6.125], [2.862, 4.708, 3.04], [8.803, 8.381, 3.128], [2.0, 3.872, 7.848], [5.698, 1.917, 10.392], [9.9, 7.49, 9.073], [3.307, 6.032, 0.836], [7.997, 6.255, 1.652], [7.017, 7.073, 5.147], [10.551, 5.026, 5.982], [2.419, 8.113, 5.317], [2.83, 8.309, 7.904], [7.85, 0.452, 5.359], [7.084, 4.676, 11.346], [2.362, 5.221, 10.064], [4.954, 5.911, 10.301], [8.124, 9.408, 0.848], [7.028, 2.206, 3.818], [5.502, 10.522, 4.616], [0.835, 11.197, 8.113], [9.512, 5.936, 3.784], [0.545, 0.466, 3.01], [5.327, 3.79, 2.653], [2.853, 11.304, 4.19], [2.535, 10.26, 9.774], [8.005, 9.298, 9.785], [2.362, 1.477, 9.236], [10.244, 1.623, 9.771], [2.017, 7.231, 2.797]], "P": [[11.332, 7.142, 9.439], [6.787, 1.485, 11.274]], "Si": [[8.219, 4.794, 0.931], [4.32, 4.466, 3.721], [9.138, 6.926, 2.56], [0.727, 0.7, 6.867], [7.119, 10.684, 4.707], [11.013, 5.848, 0.75], [4.872, 2.585, 6.141], [8.022, 7.999, 6.019], [3.452, 6.202, 10.781], [8.627, 9.78, 2.331], [2.687, 2.38, 7.908], [3.413, 8.665, 6.441], [6.487, 5.432, 10.075], [1.6, 0.043, 9.512], [8.138, 10.327, 11.04], [5.508, 6.622, 5.505], [10.367, 6.37, 5.092], [4.147, 11.206, 5.185], [1.275, 4.703, 9.007], [1.388, 7.972, 4.095], [6.616, 4.507, 7.197], [8.405, 1.735, 4.528], [10.579, 0.683, 11.026], [2.336, 8.72, 9.371], [2.247, 5.814, 2.038], [6.61, 2.814, 2.382], [10.684, 2.674, 8.689], [8.226, 7.876, 9.107], [9.337, 4.064, 6.488], [10.556, 0.584, 2.446], [1.237, 11.046, 4.111]]}}, "run_times": ["melt and quench on the learned potential PET-MAD-S 1.6 (with VASP's single points, to correct its pressure), 6 runs (100 to 101 atoms): 3,804 to 4,743 s each on 4 vCPUs (AMD EPYC, Intel Xeon).", "r²SCAN+rVV10 relaxation in VASP, 6 runs (100 to 101 atoms): 264 to 509 s each on 16 vCPUs (AMD EPYC, Intel Xeon).", "r²SCAN response to a field in VASP, 4 runs (100 to 101 atoms): 1,006 to 1,829 s each on 16 vCPUs (AMD EPYC, Intel Xeon).", "r²SCAN response to a field in VASP (again, by damped steps, as the Born charges had missed their sum rule), 3 runs (100 to 101 atoms): 1,670 to 2,924 s each on 16 vCPUs (AMD EPYC).", "r²SCAN+rVV10 force constants in VASP, 4 runs (100 to 101 atoms): 435 to 717 s each on 16 vCPUs (AMD EPYC, Intel Xeon).", "r²SCAN+rVV10 elastic constants in VASP, 6 runs (100 to 101 atoms): 817 to 1,440 s each on 16 vCPUs (AMD EPYC).", "HSE06 levels in VASP, 4 runs (100 to 101 atoms): 117 to 159 s each on 16 vCPUs (AMD EPYC).", "r²SCAN optical spectrum in VASP, 4 runs (100 to 101 atoms): 419 to 1,061 s each on 16 vCPUs (AMD EPYC, Intel Xeon)."]}